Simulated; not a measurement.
{"step": "AlH2(Cp)* → AlH2* + (Cp)*", "abbreviations": {"Cp": "cyclopentadienyl, C5H5"}, "face": "RuAl(110)", "about": "Part of a network of reactions for the thermal atomic layer deposition of RuAl on itself. The slab was cut from the crystal at rev-vdW-DF2's lattice (a = 2.993 Å), and is 6.3 Å thick, with its lowest 50% of atoms held and Al and Ru outermost. In rev-vdW-DF2 its surface energy is 42% above that of the lowest face that was tried, (100), at chemical potentials midway between those of the film's equilibria with its two neighbouring solids. In rev-vdW-DF2's tests of this slab with Cl, CO and an adatom, a finer k-mesh than the energies' moved an energy of adsorption by up to 0.007 eV (0.4%), a wider cell (where the site was the same) by 0.01 eV (0.6%), and more held layers by 0.05 eV (2.7%), where the percentages are of those energies' mean size. The clean slab has no moment in rev-vdW-DF2, but r²SCAN+rVV10 has a magnetic state that is 1 meV an atom lower, which isn't used.", "method": "Plane-wave PAW DFT in our DFT code. rev-vdW-DF2 made the structures and vibrations, from starts that learned potentials proposed, and r²SCAN+rVV10, optB88-vdW and RPBE are single points on those structures. optB88-vdW is close kin to rev-vdW-DF2, so their agreement shows little, and RPBE has no dispersion, so it binds large fragments too weakly. A star marks what is adsorbed. Each fragment is alone in its cell on a clean face, where a film that grows is crowded and rough. Energies are electronic, with no zero-point energy unless they say so. The slab is Al32Ru32, with its lowest 32 atoms held, in a cell of 1.01 nm² by 22.5 Å, with a dipole correction. Its k-mesh is 2×2 shifted for structures and 3×3 for energies, which are extrapolated from a Gaussian smearing of 0.2 eV. Each energy had a search for lower electronic states. rev-vdW-DF2's also tested for a magnet, and the other methods have spin only where it found one. Wavenumbers are with the slab held still, so by the reduced mass the stretch of a bond to one of its atoms is too low, by up to about half where that atom is much the lighter. Reactants and products are each at their lowest found, and apart, from runs that aren't among those timed here. Free molecules and solids were relaxed in rev-vdW-DF2 too, in cells and meshes of their own, and each method has one cutoff for them and the slab. Atoms count as bonded within 1.22 times the sum of their covalent radii plus 0.1 Å, and hollows of different stacking aren't told apart.", "search": "The learned potential PET-MAD began 32 scans, and refined the lowest, which it also tried at 24 other places. Another learned potential climbed from 32 copies of the lowest tops. DFT tried 2 of the lowest paths, and a lower one may exist. Moves between sites and conformers are taken to be faster than the step. One calculator jumped between all these structures, which is the likely cause of any warning on its trajectory's energy.", "known_errors": ["Against 15 barriers of small molecules on Ru, Rh, Ir and NiAl, derived from measurements (three are those of functionals that match molecular beams, one of them RPBE), the mean absolute error was 0.41 eV (46% of the mean size) in rev-vdW-DF2, 0.50 (55%) in r²SCAN+rVV10, 0.35 (39%) in optB88-vdW and 0.16 (18%) in RPBE. On average rev-vdW-DF2 put the 7 from the gas 0.56 eV (77%) too low, the 5 splittings on the surface 0.29 eV (31%) too low and the 3 recombinations 0.28 eV (22%) too high. In rev-vdW-DF2, 29 differences between them of over 0.2 eV (0.87 on average) were 58% off, and 86% had the right sign. So rev-vdW-DF2 missed our pass mark (0.2 eV and 25%, with differences under 50% off and 85% right in sign). RPBE met it. Trends between faces are barely tested. No measured case had a halogen, a precursor or a large ligand, or was on Mo or a silicide.", "In all 26 whole reactions that were checked against tabulated enthalpies (of metal halides, carbonyls and RuO₄), all four methods put the way from the gaseous precursor to the film too far uphill, by a mean 1.6 to 1.9 eV a molecule (47% to 57% of the mean size). Their spread doesn't show this error, and how it's shared among the steps is unknown.", "A random 162 steps were searched again on PET-MAD alone, about three times as hard and from another seed. In rev-vdW-DF2 its top was over 0.1 eV lower (about 14% of a typical barrier) in 24, and that much higher in 11. Only 10 of the lower ones were converged saddles that lead to the products, and those were at most 0.5 eV lower.", "As a test of the program alone, VASP made r²SCAN+rVV10 single points on the same structures for 1099 steps of smaller fragments without spin. Its barriers differed from our DFT code's by a mean 0.004 eV (0.6% of their mean size), and by at most 0.03."], "outcome": "On the lowest proposed path DFT couldn't converge this step's saddle, so the barrier is only an estimate, which may be too high or too low. The top is no stationary point: DFT relaxed it with its reacting coordinates held where PET-MAD's path was highest, and with springs on any other bond within the adsorbate that was about to part. ", "reaction_energy_eV": {"rev-vdW-DF2": 0.14, "r²SCAN+rVV10": 0.1, "optB88-vdW": 0.15, "RPBE": 0.05, "range": "0.10 eV, 91% of their mean size (0.05 eV without RPBE)", "signs": "agree"}, "in_rev-vdW-DF2": {"apart": {"AlH2(Cp)*": "Al to 1 Al and 2 Ru; C to 1 Ru (×4); H to 1 Ru (×2)", "AlH2*": "Al to 2 Al and 2 Ru; H to 1 Ru", "(Cp)*": "C to 1 Al and 1 Ru (×2); C to 1 Ru (×3)"}, "at_the_top": {"bonds_to_the_slab_Å": {"Al1–Ru(s)": [2.38, 2.38], "Al1–Al(s)": [2.69, 3.06], "C2–Ru(s)": [2.32], "C4–Ru(s)": [2.26], "C6–Ru(s)": [2.25], "C8–Ru(s)": [2.33], "H12–Ru(s)": [1.7], "H13–Ru(s)": [1.7]}, "own_bonds_Å": {"C2–C4": 1.44, "C4–C6": 1.49, "C6–C8": 1.44, "C2–C10": 1.46, "C8–C10": 1.46, "Al1–H12": 1.89, "Al1–H13": 1.89}, "bader_charge_e": -0.04, "bader_charges_e": {"Al1": 1.47, "C2": -0.11, "C4": -0.2, "C6": -0.2, "C8": -0.11, "C10": -0.24}, "work_function_eV": {"clean": 4.91, "with_it": 4.03}, "d_band_centre_of_the_bonded_atoms_when_clean_eV": -0.83, "largest_move_of_a_slab_atom_Å": 0.16, "wavenumbers_cm-1": "295i 80 94 120 127 136 189 265 284 285 320 433 541 552 699 704 726 744 751 782 857 863 926 927 979 1013 1032 1215 1259 1261 1331 1338 1607 1619 3020 3040 3051 3107 3109", "structure_Å": "Al1 0.00 0.00 1.83; C2 2.11 -2.93 2.35; H3 1.36 -3.60 2.79; C4 3.46 -3.36 2.07; H5 3.85 -4.31 2.45; C6 4.32 -2.14 2.07; H7 5.35 -2.19 2.45; C8 3.47 -1.01 2.35; H9 3.84 -0.08 2.78; C10 2.12 -1.50 2.60; H11 1.51 -1.06 3.39; H12 -0.81 -1.70 1.62; H13 1.32 1.35 1.63; Al(s) -1.97 1.40 -0.03; Al(s) 1.54 -1.09 -0.09; Ru(s) 0.67 1.46 0.07; Ru(s) -1.15 -1.11 0.07; Ru(s) 2.35 -3.54 0.12; Ru(s) 4.12 -1.03 0.12"}}, "notes": ["Past the top further bonds part, to give AlH* + (Cp)* + H*, so the path doesn't end at the equation's products, and any backward rate follows only from detailed balance.", "No barrier was sought between the gas and its adsorbed state."], "notes_on_the_results": {"doubts": ["AlH2(Cp)* has a ring that lies on the slab, and holds its Al by only one carbon, so it's well on the way to splitting."]}, "run_times": ["a search for a fragment's poses with the learned potential PET-MAD (77 atoms): 571 s on 16 vCPUs (AMD EPYC).", "a search for a step's saddles with the learned potential PET-MAD (77 atoms): 1,258 s on 16 vCPUs (Intel Xeon).", "rev-vdW-DF2 search for a saddle and its ends in our DFT code, with the learned potential PET-MAD choosing the steps, 2 runs (77 atoms): 237 to 1,473 s each on 16 vCPUs (AMD EPYC).", "rev-vdW-DF2 relaxation of a slab in our DFT code (64 atoms): 22 s on 16 vCPUs (AMD EPYC).", "rev-vdW-DF2 single point on a slab in our DFT code, with a search for lower electronic states, 3 runs (64 to 77 atoms): 40 to 566 s each on 16 vCPUs (AMD EPYC, Intel Xeon).", "r²SCAN+rVV10 single point on a slab in our DFT code, with a search for lower electronic states, 2 runs (64 to 77 atoms): 60 to 297 s each on 16 vCPUs (AMD EPYC, Intel Xeon).", "optB88-vdW single point on a slab in our DFT code, with a search for lower electronic states, 2 runs (64 to 77 atoms): 56 to 61 s each on 16 vCPUs (Intel Xeon).", "RPBE single point on a slab in our DFT code, with a search for lower electronic states, 2 runs (64 to 77 atoms): 22 to 35 s each on 16 vCPUs (AMD EPYC, Intel Xeon).", "searches for saddles and their ends with a learned potential, and not DFT (77 atoms): 21 s on one shared H100.", "rev-vdW-DF2 force constants of an adsorbate by finite differences in our DFT code, 3 runs (77 atoms): 228 to 405 s each on 16 vCPUs (AMD EPYC, Intel Xeon)."]}